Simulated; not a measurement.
{"formula": "FePtCu2", "space_group": "Pmm2", "property": "altermagnetism and spin splitting", "method": {"name": "r²SCAN", "program": "dft", "known_error": "Its classing of a given order agreed with a second analysis for all 137 antiferromagnets in our tests, so it is as sure as the calculated order and structure."}, "notes": ["These values belong to the calculated collinear order, which may well not be the real one, and another order would have others.", "The values leave out spin–orbit coupling.", "The remaining notes are on the crystal's structure and ground state.", "r²SCAN puts the magnetic metals Cr, Fe and Co too low in energy beside many of their compounds, so one that has been made can seem unstable, most of all where that element is among its competing phases.", "r²SCAN can give a metal moments that are too large, or that the real one lacks, and can choose the wrong order."], "caution": "The crystal's structure or ground state is in some doubt; see the notes after the results.", "values": {"is_altermagnet": false, "largest_spin_moment_within_a_sphere_μB": 3.22}, "structure": {"cell": {"a": 2.678, "b": 3.64, "c": 5.256}, "sites": [["Fe", "1a", 0, 0, 0], ["Pt", "1d", 0.5, 0.5, 0.2474], ["Cu", "1a", 0, 0, 0.5187], ["Cu", "1d", 0.5, 0.5, 0.745]], "relaxed_in": "r²SCAN", "starting_structure": "a calculated one from the Alexandria database"}, "ground_state": {"method": "r²SCAN", "program": "dft", "energy_above_hull_meV_per_atom": 70, "magnetic_order": "antiferromagnetic", "kind_of_order_is_decided_in_this_method": false}, "notes_on_the_results": {"notes": ["In the calculated order, spins are parallel out to 4.52 Å, and opposed in all of the Fe–Fe pairs at 5.26 Å and in none at 5.36 Å. The real crystal's pattern can be another.", "It isn't an altermagnet, since a translation takes one spin's atoms to the other's, which makes the two spins' bands the same at every k-point. None of the orders that were searched is one.", "The remaining notes are on the crystal's structure and ground state.", "The magnetic order is undecided, since the lowest states are too close to rank with confidence."]}}